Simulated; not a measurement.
{"series": "dissociative adsorption, as the cover of the other sites changes (reaction: Al(CH₃)₃(g) → Al(CH₃)₂* + CH₃*; crystal: Si; face: (001)-2×1; at the two atoms of one dimer (bare Si and bare Si))", "what_changes": "the cover of the other sites", "about": "These values are gathered from the members' own records, and the series may have further members that aren't given here. A pair of members is compared in the methods that have both. The methods disagree on it if two put it in opposite orders, each by more than any stated margin, and it's otherwise too close to tell if one is within that margin. Signs are counted likewise. A percentage is null where the mean size is within the margin. Agreement between methods doesn't show that they're right.", "quantities": [{"quantity": "the reaction energy, in eV", "methods_and_checks": ["Plane-wave PAW DFT on slabs in VASP 6.6.1, with no zero-point terms. A learned potential proposed the structures, r²SCAN+rVV10 converged them, and any other method is a single point on those. This sort of step missed our check against measurements. Against 3 measured activation energies of hydrides' and HCl's sticking on Si(001) and Ge(001), with zero-point terms added and the lowest of our mechanisms for each, r²SCAN+rVV10 was off by 0.33 eV on average (98% of their mean size), and too low in each. On the same structures the error was 0.26 eV (77%) in HSE06-D3(BJ), 0.21 eV (62%) in rev-vdW-DF2, 0.19 eV (57%) in RPBE. An apparent activation energy of sticking is only a rough measure of the saddle's energy from the gas. These checks, and any counts of repeated searches, are from calculations in our DFT code, another code. On our DFT code's structures for 81 cases, VASP's barriers and energies differed from that code's by a mean 0.016 eV in r²SCAN+rVV10 (1.4% of their mean size), by 0.009 eV or less in HSE06-D3(BJ) and RPBE (under 1%), and by 0.031 eV in rev-vdW-DF2 (3%). In the 38 quickest of 64 cases that were repeated whole, r²SCAN+rVV10's values differed by a median 0.013 eV (1%). But three of those searches ended with another path or site, and had values up to fourfold, or 1.5 eV, apart. RPBE has no dispersion term, so can put a state that dispersion binds, as it does a large adsorbed molecule, far too high. The methods' agreement is therefore also counted without it. A value “on a cluster” is a hybrid's on the slab, corrected to the named method on a cluster that is cut from it, and so isn't independent of that hybrid's."], "members": [{"member": "Cl", "r²SCAN+rVV10": -2.95, "HSE06-D3(BJ)": -3.04, "rev-vdW-DF2": -2.75, "RPBE": -1.72, "ωB97M-V on a cluster": -2.94}, {"member": "H", "r²SCAN+rVV10": -2.73, "HSE06-D3(BJ)": -2.86, "rev-vdW-DF2": -2.56, "RPBE": -1.87, "ωB97M-V on a cluster": -2.75}], "agreement": {"margin": 0.03, "all methods but RPBE and ωB97M-V on a cluster": {"on_each_member's_sign": {"agree": 2, "disagree": 0}, "on_each_pair's_order": {"agree": 1, "disagree": 0}}, "all methods": {"on_each_member's_sign": {"agree": 2, "disagree": 0}, "on_each_pair's_order": {"agree": 0, "disagree": 1}}, "HSE06-D3(BJ) against r²SCAN+rVV10": {"on_each_member's_sign": {"agree": 2, "disagree": 0}, "on_each_pair's_order": {"agree": 1, "disagree": 0}, "mean_difference": -0.11, "mean_absolute_difference_as_percent_of_the_mean_size": 3.9, "mean_absolute_difference_in_changes_between_members_as_percent_of_their_mean_size": 18.2}, "rev-vdW-DF2 against r²SCAN+rVV10": {"on_each_member's_sign": {"agree": 2, "disagree": 0}, "on_each_pair's_order": {"agree": 1, "disagree": 0}, "mean_difference": 0.185, "mean_absolute_difference_as_percent_of_the_mean_size": 6.5, "mean_absolute_difference_in_changes_between_members_as_percent_of_their_mean_size": 13.6}, "RPBE against r²SCAN+rVV10": {"on_each_member's_sign": {"agree": 2, "disagree": 0}, "on_each_pair's_order": {"agree": 0, "disagree": 1}, "mean_difference": 1.04, "mean_absolute_difference_as_percent_of_the_mean_size": 36.8, "mean_absolute_difference_in_changes_between_members_as_percent_of_their_mean_size": 168.2}, "ωB97M-V on a cluster against r²SCAN+rVV10": {"on_each_member's_sign": {"agree": 2, "disagree": 0}, "on_each_pair's_order": {"agree": 1, "disagree": 0}, "mean_difference": -0.005, "mean_absolute_difference_as_percent_of_the_mean_size": 0.5, "mean_absolute_difference_in_changes_between_members_as_percent_of_their_mean_size": 13.6}}}]}